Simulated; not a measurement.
{"series": "on bare Co(0001): HY dissociates at a bond to H", "what_changes": "the molecule HY", "about": "These values are gathered from the members' own records, and the series may have further members that aren't given here. A pair of members is compared in the methods that have both. The methods disagree on it if two put it in opposite orders, each by more than any stated margin, and it's otherwise too close to tell if one is within that margin. Signs are counted likewise. A percentage is null where the mean size is within the margin. Agreement between methods doesn't show that they're right.", "quantities": [{"quantity": "the barrier from the lowest earlier minimum on the surface to the saddle, in eV", "methods_and_checks": ["Plane-wave PAW DFT on slabs in the DFT code, with no zero-point terms. A learned potential proposed the structures, r²SCAN+rVV10 converged them, and any other method is a single point on those. This sort of step missed our check against measurements. Against 10 barriers from the gas to the dissociation of H₂, CH₄ and NH₃ on elemental metals, derived from experiments, r²SCAN+rVV10 was off by 0.34 eV on average (55% of their mean size), and too low in 9. Of 24 differences over 0.3 eV between those cases, r²SCAN+rVV10 had the right sign in 24, and was off by 0.26 eV (35%) on average. Most of the references are for a rigid face, where ours relaxes. That of H₂ on Ru is on the way in from the gas, where ours is a later saddle. No precursor was checked. The methods' agreement is therefore also counted without them."], "members": [{"member": "EtSH", "note": "A path with no barrier was found."}, {"member": "H₂", "r²SCAN+rVV10": 0.06, "rev-vdW-DF2": 0.06, "RPBE": 0.08}, {"member": "H₂O", "r²SCAN+rVV10": 0.74, "rev-vdW-DF2": 0.93, "RPBE": 1.12}, {"member": "NH₃", "r²SCAN+rVV10": 1.07, "rev-vdW-DF2": 1.17, "RPBE": 1.35}, {"member": "aniline", "r²SCAN+rVV10": 0.9, "rev-vdW-DF2": 0.84, "RPBE": 0.84}], "agreement": {"margin": 0.03, "rev-vdW-DF2 against r²SCAN+rVV10": {"on_each_member's_sign": {"agree": 4, "disagree": 0}, "on_each_pair's_order": {"agree": 5, "disagree": 1}, "mean_difference": 0.0575, "mean_absolute_difference_as_percent_of_the_mean_size": 12.6, "mean_absolute_difference_in_changes_between_members_as_percent_of_their_mean_size": 26.6}, "RPBE against r²SCAN+rVV10": {"on_each_member's_sign": {"agree": 4, "disagree": 0}, "on_each_pair's_order": {"agree": 5, "disagree": 1}, "mean_difference": 0.155, "mean_absolute_difference_as_percent_of_the_mean_size": 26.7, "mean_absolute_difference_in_changes_between_members_as_percent_of_their_mean_size": 49.5}}}, {"quantity": "the largest rise on the whole way from the reactants to the products, any desorption included, in eV", "methods_and_checks": ["Plane-wave PAW DFT on slabs in the DFT code, with no zero-point terms. A learned potential proposed the structures, r²SCAN+rVV10 converged them, and any other method is a single point on those. This sort of step missed our check against measurements. Against 10 barriers from the gas to the dissociation of H₂, CH₄ and NH₃ on elemental metals, derived from experiments, r²SCAN+rVV10 was off by 0.34 eV on average (55% of their mean size), and too low in 9. Of 24 differences over 0.3 eV between those cases, r²SCAN+rVV10 had the right sign in 24, and was off by 0.26 eV (35%) on average. Most of the references are for a rigid face, where ours relaxes. That of H₂ on Ru is on the way in from the gas, where ours is a later saddle. No precursor was checked. The methods' agreement is therefore also counted without them."], "members": [{"member": "EtSH", "note": "A path with no barrier was found. The rise from the adsorbed complex is unknown."}, {"member": "H₂", "r²SCAN+rVV10": 0.06, "rev-vdW-DF2": 0.06, "RPBE": 0.08}, {"member": "H₂O", "r²SCAN+rVV10": 0.74, "rev-vdW-DF2": 0.93, "RPBE": 1.12}, {"member": "NH₃", "r²SCAN+rVV10": 1.07, "rev-vdW-DF2": 1.17, "RPBE": 1.35}, {"member": "aniline", "r²SCAN+rVV10": 0.9, "rev-vdW-DF2": 0.84, "RPBE": 1.07}], "agreement": {"margin": 0.03, "rev-vdW-DF2 against r²SCAN+rVV10": {"on_each_member's_sign": {"agree": 4, "disagree": 0}, "on_each_pair's_order": {"agree": 5, "disagree": 1}, "mean_difference": 0.0575, "mean_absolute_difference_as_percent_of_the_mean_size": 12.6, "mean_absolute_difference_in_changes_between_members_as_percent_of_their_mean_size": 26.6}, "RPBE against r²SCAN+rVV10": {"on_each_member's_sign": {"agree": 4, "disagree": 0}, "on_each_pair's_order": {"agree": 5, "disagree": 1}, "mean_difference": 0.213, "mean_absolute_difference_as_percent_of_the_mean_size": 30.7, "mean_absolute_difference_in_changes_between_members_as_percent_of_their_mean_size": 37.3}}}, {"quantity": "the saddle's energy from the gas, in eV", "methods_and_checks": ["Plane-wave PAW DFT on slabs in the DFT code, with no zero-point terms. A learned potential proposed the structures, r²SCAN+rVV10 converged them, and any other method is a single point on those. This sort of step missed our check against measurements. Against 10 barriers from the gas to the dissociation of H₂, CH₄ and NH₃ on elemental metals, derived from experiments, r²SCAN+rVV10 was off by 0.34 eV on average (55% of their mean size), and too low in 9. Of 24 differences over 0.3 eV between those cases, r²SCAN+rVV10 had the right sign in 24, and was off by 0.26 eV (35%) on average. Most of the references are for a rigid face, where ours relaxes. That of H₂ on Ru is on the way in from the gas, where ours is a later saddle. No precursor was checked. The methods' agreement is therefore also counted without them."], "members": [{"member": "EtSH", "note": "A path with no barrier was found."}, {"member": "H₂", "r²SCAN+rVV10": -0.27, "rev-vdW-DF2": -0.21, "RPBE": 0.06}, {"member": "H₂O", "r²SCAN+rVV10": 0.2, "rev-vdW-DF2": 0.5, "RPBE": 1.08}, {"member": "NH₃", "r²SCAN+rVV10": 0.1, "rev-vdW-DF2": 0.28, "RPBE": 0.93}, {"member": "aniline", "r²SCAN+rVV10": -1.19, "rev-vdW-DF2": -0.98, "RPBE": 1.07}], "agreement": {"margin": 0.03, "rev-vdW-DF2 against r²SCAN+rVV10": {"on_each_member's_sign": {"agree": 4, "disagree": 0}, "on_each_pair's_order": {"agree": 6, "disagree": 0}, "mean_difference": 0.188, "mean_absolute_difference_as_percent_of_the_mean_size": 42.6, "mean_absolute_difference_in_changes_between_members_as_percent_of_their_mean_size": 16.5}, "RPBE against r²SCAN+rVV10": {"on_each_member's_sign": {"agree": 2, "disagree": 2}, "on_each_pair's_order": {"agree": 3, "disagree": 2, "too_close_to_tell": 1}, "mean_difference": 1.07, "mean_absolute_difference_as_percent_of_the_mean_size": 244.3, "mean_absolute_difference_in_changes_between_members_as_percent_of_their_mean_size": 128.6}}}, {"quantity": "the adsorption energy, in eV", "methods_and_checks": ["Plane-wave PAW DFT on slabs in the DFT code, with no zero-point terms. A learned potential proposed the structures, r²SCAN+rVV10 converged them, and any other method is a single point on those. This sort of step missed our check against measurements. Against 10 barriers from the gas to the dissociation of H₂, CH₄ and NH₃ on elemental metals, derived from experiments, r²SCAN+rVV10 was off by 0.34 eV on average (55% of their mean size), and too low in 9. Of 24 differences over 0.3 eV between those cases, r²SCAN+rVV10 had the right sign in 24, and was off by 0.26 eV (35%) on average. Most of the references are for a rigid face, where ours relaxes. That of H₂ on Ru is on the way in from the gas, where ours is a later saddle. No precursor was checked. The methods' agreement is therefore also counted without them."], "members": [{"member": "EtSH", "r²SCAN+rVV10": -1.44, "rev-vdW-DF2": -1.27, "RPBE": -0.35}, {"member": "H₂", "r²SCAN+rVV10": -0.33, "rev-vdW-DF2": -0.27, "RPBE": -0.02}, {"member": "H₂O", "r²SCAN+rVV10": -0.54, "rev-vdW-DF2": -0.43, "RPBE": -0.04}, {"member": "NH₃", "r²SCAN+rVV10": -0.97, "rev-vdW-DF2": -0.89, "RPBE": -0.42}, {"member": "aniline", "r²SCAN+rVV10": -2.08, "rev-vdW-DF2": -1.82, "RPBE": 0.23}], "agreement": {"margin": 0.03, "rev-vdW-DF2 against r²SCAN+rVV10": {"on_each_member's_sign": {"agree": 5, "disagree": 0}, "on_each_pair's_order": {"agree": 10, "disagree": 0}, "mean_difference": 0.136, "mean_absolute_difference_as_percent_of_the_mean_size": 12.7, "mean_absolute_difference_in_changes_between_members_as_percent_of_their_mean_size": 11.1}, "RPBE against r²SCAN+rVV10": {"on_each_member's_sign": {"agree": 3, "disagree": 1, "too_close_to_tell": 1}, "on_each_pair's_order": {"agree": 4, "disagree": 5, "too_close_to_tell": 1}, "mean_difference": 0.952, "mean_absolute_difference_as_percent_of_the_mean_size": 88.8, "mean_absolute_difference_in_changes_between_members_as_percent_of_their_mean_size": 104.3}}}, {"quantity": "the reaction energy, in eV", "methods_and_checks": ["Plane-wave PAW DFT on slabs in the DFT code, with no zero-point terms. A learned potential proposed the structures, r²SCAN+rVV10 converged them, and any other method is a single point on those. This sort of step missed our check against measurements. Against 10 barriers from the gas to the dissociation of H₂, CH₄ and NH₃ on elemental metals, derived from experiments, r²SCAN+rVV10 was off by 0.34 eV on average (55% of their mean size), and too low in 9. Of 24 differences over 0.3 eV between those cases, r²SCAN+rVV10 had the right sign in 24, and was off by 0.26 eV (35%) on average. Most of the references are for a rigid face, where ours relaxes. That of H₂ on Ru is on the way in from the gas, where ours is a later saddle. No precursor was checked. The methods' agreement is therefore also counted without them."], "members": [{"member": "EtSH", "r²SCAN+rVV10": -2.49, "rev-vdW-DF2": -2.28, "RPBE": -1.24}, {"member": "H₂", "r²SCAN+rVV10": -1.28, "rev-vdW-DF2": -0.98, "RPBE": -0.71}, {"member": "H₂O", "r²SCAN+rVV10": -1.45, "rev-vdW-DF2": -0.95, "RPBE": -0.28}, {"member": "NH₃", "r²SCAN+rVV10": -1.11, "rev-vdW-DF2": -0.83, "RPBE": -0.16}, {"member": "aniline", "r²SCAN+rVV10": -2.29, "rev-vdW-DF2": -1.83, "RPBE": 0.34}], "agreement": {"margin": 0.03, "rev-vdW-DF2 against r²SCAN+rVV10": {"on_each_member's_sign": {"agree": 5, "disagree": 0}, "on_each_pair's_order": {"agree": 9, "disagree": 0, "too_close_to_tell": 1}, "mean_difference": 0.35, "mean_absolute_difference_as_percent_of_the_mean_size": 20.3, "mean_absolute_difference_in_changes_between_members_as_percent_of_their_mean_size": 20.2}, "RPBE against r²SCAN+rVV10": {"on_each_member's_sign": {"agree": 4, "disagree": 1}, "on_each_pair's_order": {"agree": 6, "disagree": 4}, "mean_difference": 1.31, "mean_absolute_difference_as_percent_of_the_mean_size": 76.2, "mean_absolute_difference_in_changes_between_members_as_percent_of_their_mean_size": 117.2}}}]}